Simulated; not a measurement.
{"formula": "Y3RuIn3Ge2", "space_group": "P-62m", "property": "optical response and colour of a metal", "method": {"name": "r²SCAN", "program": "dft", "known_error": "In our tests on 21 metals, its reflectance near 633 nm missed the measured one by 4 percentage points in the median, but by 19 to 28 in copper, TiN and AuAl₂, and in an earlier test by 38 in VN."}, "notes": ["The spectrum is that of independent particles, without local fields or spin–orbit coupling. The free electrons' damping isn't calculated, but taken as 0.1 eV. The transitions between bands are smeared by 0.1 eV, and their lifetimes, which would smooth peaks and dips, are left out.", "A reflectance is a flat surface's at normal incidence, and the colour is that of its mirror reflection in daylight. They and ε are means over polarisations. The film is free-standing and has that mean ε, and the sunlight is AM1.5G. The sphere is far smaller than the wavelength, and a value for a range is a mean over photon energy. The dip is the lowest clear local minimum from 390 to 750 nm, and its place is only rough.", "The lowest plasmon is taken as the first energy at which ε₁ rises through zero with an ε₂ under 2, or under 5 if that zero is sharp. The strongest peak of energy loss can lie far higher. Over 8 eV ε₁ often grazes zero, so the plasmon can be many eV wide, and another zero could have counted. Its energy hasn't been tested against measurement."], "values": {"unscreened_plasma_energy_of_free_electrons_eV": 2.06, "least_unscreened_plasma_energy_over_polarisations_eV": 1.86, "polarisation_of_plasmon_and_onset": "along c", "lowest_plasmon_eV": 13.92, "interband_onset_eV": null, "reflectance_percent": {"450 nm": 55, "550 nm": 46, "633 nm": 47, "650 nm": 48}, "permittivity_at_633_nm": {"ε1": 11, "ε2": 18}, "dip_in_reflectance": {"wavelength_nm": 570, "reflectance_percent": 45}, "interband_ε2": {"0.5 eV": 8.6, "0.75 eV": 14, "1 eV": 19, "1.25 eV": 19, "1.5 eV": 20, "2 eV": 17, "3 eV": 22, "5 eV": 8.6}, "colour_CIELAB": {"L*": 74, "a*": 2, "b*": -8, "C*": 8}, "sunlight_absorbed_by_an_opaque_piece_percent": 50, "daylight_through_a_10_nm_film_percent": 22, "width_of_hyperbolic_range_eV": 0.0, "absorption_of_a_small_sphere_in_water_um2_per_um3": {"400 to 700 nm": 9.1, "700 to 1350 nm": 3.4}, "mean_interband_ε2_from_800_to_2500_nm": 17}, "structure": {"cell": {"a": 7.3, "c": 4.313}, "sites": [["Y", "3f", 0.4069, 0, 0], ["Ru", "1a", 0, 0, 0], ["In", "3g", 0.7593, 0, 0.5], ["Ge", "2d", "1/3", "2/3", 0.5]], "relaxed_in": "r²SCAN", "starting_structure": "a calculated one from the Alexandria database"}, "ground_state": {"method": "r²SCAN", "program": "dft", "energy_above_hull_meV_per_atom": 0, "magnetic_order": "none"}, "notes_on_the_results": {"notes": ["The free electrons' plasma energy is 2.06 eV (1.9 across c and 2.4 along c). The plasmon is given for light polarised along c, where the crystal conducts best. That polarisation's ε₁ first rises through zero at 0.48 eV, but with an ε₂ of 13 that is too damped to count as a plasmon. The lowest zero that is sharp, or has little loss, is the plasmon at 13.92 eV.", "Up to 8 eV, the mean ε₂ of the transitions between bands has local peaks of 22 at 1.7 eV and 27 at 2.8 eV. For light polarised along c, the ε₂ of the transitions between bands is already over 1 at 0.3 eV, the lowest energy that is looked at, so no onset is given. A clear window, in which it stays under 1 just above the plasmon, is looked for only where the plasmon lies under 5 eV.", "At 633 nm, depending on the polarisation, it reflects 48% across c and 43% along c, a contrast of 5 points.", "Between 0.5 and 5 eV, a small sphere of it in water absorbs with its most prominent peak at 2.03 eV, where its cross-section for each volume is 8.3 μm² per μm³ and ε is 3.7 + 12i for the polarisation that absorbs most. By 5 eV that cross-section has risen further, to 60. The sphere's plasmon needs ε₁ near −3.5 and a small ε₂.", "From 2.86 eV to 3.50 eV, ε₁ is negative for one polarisation and positive for another, and that is the widest of several such stretches. But to count as hyperbolic it has to be larger in size than ε₂ in both, and no such range is 0.05 eV wide. Within that stretch it comes nearest at 3.45 eV, where ε is −2.7 + 21i across c and 3.1 + 20i along c."]}, "run_times": {"this_property": ["r²SCAN single point with independent-particle optics (9 atoms, 360 k-points, 137 bands, k·p interpolation between the k-points): 83 s on 4 vCPUs (AMD EPYC)."]}}